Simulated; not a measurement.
{"formula": "CH2N4O", "space_group": "P4_12_12", "property": "spin–orbit splittings at the band edges", "method": {"name": "r²SCAN with spin–orbit coupling", "program": "dft", "known_error": "In our tests on 11 semiconductors with no atom heavier than tellurium, r²SCAN's split-off energies were typically 5% under the measured ones (in Carrier and Wei, arXiv:cond-mat/0403409), while its gaps are usually too narrow, and its spin splittings have had only one test against measurement (Sakano et al., arXiv:1205.3005)."}, "notes": ["The bands, and so the gap, were made self-consistent with spin–orbit coupling, with no atom moved.", "Coordinates of k are in the reciprocal axes of the conventional cell.", "The remaining notes are on the crystal's structure and ground state.", "In a crystal of molecules, the gap in r²SCAN+rVV10 was typically 35 to 45% narrower than by G₀W₀ in our tests."], "structure": {"cell": {"a": 5.369, "c": 10.965}, "sites": [["C", "4a", 0.0156, 0.0156, 0], ["H", "8b", 0.1348, 0.7344, 0.1271], ["O", "4a", 0.1799, 0.1799, 0], ["N", "8b", 0.0119, 0.7959, 0.0608], ["N", "8b", 0.1707, 0.7001, 0.7871]], "relaxed_in": "r²SCAN+rVV10", "starting_structure": "a measured one from the Crystallography Open Database"}, "values": {"r²SCAN_gap_without_the_coupling_eV": 4.77, "r²SCAN_gap_with_the_coupling_eV": 4.77, "valence_top_at": "M", "conduction_bottom_at": "near k = (0.42, 0.42, 0)", "valence_spin_splitting_meV": 0, "conduction_spin_splitting_meV": 1}, "ground_state": {"method": "r²SCAN+rVV10", "program": "dft", "energy_above_hull_meV_per_atom": 272, "magnetic_order": "none"}, "notes_on_the_results": {"notes": ["Without the coupling, neither edge is a threefold level that lies clear of the other bands, so no split-off energy is given.", "Spins at the valence edge: the band's two branches lie within 1 meV of each other. At M the level is fourfold, or nearly, so no one linear coefficient describes it.", "Spins at the conduction edge: the band's two branches lie within 1 meV of each other. The edge lies 0.138 Å⁻¹ from M, where time reversal makes them meet, and 12 meV lower than the band there. That is more than the splitting, so the edge has been moved by something else, and no linear coefficient describes it.", "The remaining notes are on the crystal's structure and ground state.", "Its volume ends 6% smaller than in the measured structure from which it began. The calculation leaves out thermal and zero-point expansion."]}, "run_times": {"this_property": ["r²SCAN single point, 2 runs (32 atoms): 6 s (36 k-points) and 11 s (128 k-points) on 4 vCPUs (AMD EPYC).", "r²SCAN single point with band energies, 2 runs (32 atoms, 36 k-points): 10 s (bands at 43 k-points) and 12 s (bands at 18 k-points) on 16 vCPUs.", "r²SCAN single point with band energies (32 atoms, 36 k-points, bands at 13 k-points): 14 s on 4 vCPUs (Intel Xeon).", "r²SCAN+SOC single point with band energies (32 atoms, 36 k-points, with a search for the band edges over many further k-points): 43 s on 16 vCPUs (AMD EPYC).", "Together these used 19 vCPU-minutes."]}}